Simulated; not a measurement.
{"material": "amorphous SiO₂/largely crystalline HfO₂ with an oxide layer of 75% Mg and 25% Ga", "family": "dipole layers between amorphous silica and largely crystalline hafnia", "design": {"dopant": "Ga", "codopant": "Mg", "share": 75}, "added_cations_1e14_per_cm2": {"Ga": 1.81, "Mg": 5.44}, "method": "Learned potentials made this structure. NEP89 quenched the two films, and PET-MAD relaxed them, and then, with every mass set to 25 u, melted the middle of the stack at 5000 K, held it at 3200 K for 4.5 ps, cooled it to 1400 K in 9 ps and then to 100 K, and relaxed it. r²SCAN at 500 eV (PAW, Γ point, dipole correction) then relaxed it for up to 12 steps, towards 0.12 eV/Å. Atoms tagged 0 stayed where the potentials put them, and those tagged 2 moved as one body. The undoped stacks' and crystalline oxides' values were calculated beforehand in the DFT code, with the same PAW files. A threshold shift is the vacuum step of a blank, which is the same stack with a layer of HfO₂, less this stack's.", "check_against_measurements": "This method missed its check: for six elements, differences between mean shifts were 0.32 V off, where 0.25 was allowed and predicting no change gives 0.44. That supports a large change's direction, and not its size. The other quantities are unchecked. No measured shift was compared for Ga.", "limits": "There is no silicon channel, gate metal or fixed charge, and the layer was put at the interface by hand. The potentials have no explicit long-range electrostatics. PET-MAD's energies favour large dipoles more than r²SCAN's do, so it probably exaggerates differences between layers. The slab's free faces can set its gap. The melt's height is fixed by an assumed volume for each oxide, which the added thickness mostly repeats.", "note": "This is one small glass. Its step scatters from glass to glass by 0.6 to 1.2 V, depending on the layer, so only the mean of many is a prediction. A state's shares are as the DFT code divides it among the atoms, and another division would give other shares.", "zero_of_the_shifts": "The blank only adds HfO₂ to HfO₂, which should shift nothing, yet its vacuum step lies 0.26 ± 0.05 V from that of the stack with no layer, for an unknown cause. So the zero of these shifts is unsure by about that much, and those from the blank were mostly more negative than the measured ones. This layer's mean shift is negative from the blank and positive from the stack with no layer, so the calculation doesn't show which way it moves a threshold.", "threshold_shift_of_all_cells_V": {"mean": -0.257, "standard_error": 0.077, "cells": 128, "mean_from_the_stack_with_no_layer": 0.007}, "r2SCAN": {"vacuum_step_hafnia_less_silica_eV": -2.032, "slab_gap_eV": 3.216, "highest_filled_state_shares": {"O": 0.94, "Si": 0.05, "Hf": 0.0, "Mg": 0.01, "Ga": 0.0}, "lowest_empty_state_shares": {"O": 0.4, "Si": 0.0, "Hf": 0.6, "Mg": 0.0, "Ga": 0.0}, "threshold_shift_V": 0.21, "largest_force_left_eV_per_angstrom": 0.113, "dopants": {"Ga": {"effective_coordination_number": 3.91, "oxygen_bond_angstrom": 1.857, "share_of_its_oxygens_on_Si": 0.62, "share_of_its_oxygens_on_Hf": 0.75}, "Mg": {"effective_coordination_number": 3.82, "oxygen_bond_angstrom": 1.963, "share_of_its_oxygens_on_Si": 0.76, "share_of_its_oxygens_on_Hf": 0.47}}, "Si_O_Si_bridges": 37, "oxygens_on_one_Si": 22, "O_O_bonds": 0}, "structure_from_the_learned_potentials": {"cell_angstrom": [10.5, 10.5, 28.0], "elements": "O O Si O O O O O O Si Si Si Si O O Si O Si O O O Si Si O O Si O O Si O O O O Si O Si Si O O Si O O O O O O O O Si O O O Si O O O O Si Si Si Si O Si Si O O O O O Si O O Hf O O Hf O Hf Hf O O O Hf Hf O O Hf O Hf O Hf O O O Hf O Hf O O O O O Hf O O O O O O O O O O O O O O O O Hf O O Hf Hf O O O Hf O O Hf Hf O O O Hf O O Hf Hf O Hf Hf Hf O O Mg O Mg O O Mg O Mg Mg O Ga O Ga Mg O", "tags": "11001001010010001110111011101010100111100110100101100101011000010011101021212121212121112222221211111221222211121111211111121122221122221221212211111111111111111", "positions_angstrom": [[10.316, 5.648, 10.957], [4.49, 8.356, 9.822], [0.344, 5.976, 6.106], [9.718, 9.804, 5.294], [1.587, 8.92, 9.748], [4.152, 6.838, 7.793], [7.251, 0.693, 5.179], [7.963, 5.49, 9.103], [0.529, 8.757, 7.413], [4.523, 9.221, 11.173], [0.458, 9.596, 8.785], [3.5, 6.407, 6.366], [4.702, 4.614, 15.196], [6.832, 5.11, 6.656], [0.654, 3.058, 7.838], [5.507, 4.121, 6.524], [4.656, 0.238, 10.684], [6.869, 8.599, 13.311], [7.583, 6.087, 11.8], [6.113, 8.684, 7.798], [1.191, 2.562, 10.295], [4.594, 4.112, 9.48], [7.23, 5.024, 10.509], [4.323, 5.068, 5.909], [8.553, 0.524, 11.739], [1.821, 8.269, 11.233], [5.566, 1.59, 12.715], [5.189, 3.599, 8.032], [0.274, 2.069, 9.077], [5.562, 2.706, 5.652], [3.876, 5.812, 14.403], [8.28, 10.356, 7.382], [0.543, 1.987, 12.726], [6.818, 10.139, 8.065], [4.544, 0.043, 5.262], [1.731, 2.622, 11.83], [0.442, 1.813, 14.338], [5.764, 8.789, 12.131], [9.61, 9.58, 9.725], [5.759, 1.071, 5.816], [3.595, 9.379, 7.413], [0.913, 6.324, 14.035], [4.768, 2.802, 10.461], [9.48, 6.137, 7.036], [2.997, 1.659, 12.081], [8.721, 3.647, 7.386], [3.735, 7.748, 5.404], [2.311, 6.75, 11.335], [0.486, 8.895, 5.779], [9.246, 1.774, 9.57], [8.415, 8.332, 12.89], [1.92, 6.02, 6.584], [4.563, 8.34, 8.217], [5.639, 5.182, 10.18], [1.916, 9.595, 5.334], [3.113, 4.602, 9.375], [0.292, 7.362, 5.21], [1.124, 7.487, 15.177], [4.504, 1.628, 11.486], [8.717, 0.44, 5.911], [3.476, 9.358, 5.784], [0.119, 4.393, 5.627], [10.071, 3.192, 6.621], [8.661, 0.344, 10.137], [9.642, 1.796, 5.909], [0.574, 0.648, 8.409], [3.072, 9.09, 11.933], [8.893, 5.593, 14.046], [9.864, 0.61, 14.42], [8.234, 5.179, 7.523], [7.159, 10.488, 9.611], [5.866, 0.78, 7.412], [6.609, 5.946, 21.294], [8.299, 0.358, 17.187], [4.86, 7.06, 21.004], [4.954, 4.751, 18.545], [6.607, 4.573, 22.767], [3.009, 1.914, 16.866], [1.361, 3.283, 22.395], [8.101, 7.853, 18.038], [3.11, 4.574, 22.765], [6.547, 0.081, 19.06], [8.36, 8.533, 22.39], [4.555, 7.601, 15.59], [1.362, 9.788, 20.808], [8.641, 4.931, 16.913], [9.686, 6.656, 12.374], [6.231, 3.306, 18.226], [3.108, 5.946, 21.292], [3.109, 9.823, 22.767], [10.11, 0.7, 21.291], [10.11, 4.576, 22.767], [3.11, 2.133, 22.821], [6.61, 7.382, 22.819], [1.36, 10.294, 18.679], [1.361, 4.537, 20.811], [8.387, 6.023, 18.501], [6.512, 5.88, 19.199], [4.971, 5.527, 16.596], [1.292, 2.171, 17.928], [5.118, 8.338, 17.272], [8.358, 4.538, 20.812], [8.36, 3.282, 22.394], [0.14, 8.681, 18.4], [10.11, 2.134, 22.819], [3.109, 7.382, 22.817], [4.86, 1.811, 21.004], [10.11, 7.385, 22.818], [7.614, 3.622, 11.137], [1.188, 4.986, 17.124], [0.012, 3.175, 15.075], [8.358, 9.787, 20.806], [2.263, 10.409, 16.87], [10.064, 0.521, 19.247], [6.927, 9.871, 14.277], [2.749, 8.549, 18.744], [8.359, 7.062, 21.003], [2.918, 5.75, 19.079], [4.732, 0.773, 17.194], [6.588, 1.546, 17.46], [6.292, 7.311, 14.233], [6.058, 4.376, 14.327], [10.105, 5.028, 15.645], [6.609, 0.697, 21.294], [4.104, 9.477, 14.774], [3.465, 3.335, 18.327], [10.109, 9.826, 22.76], [1.361, 8.533, 22.391], [4.859, 9.784, 20.81], [1.361, 1.814, 21.004], [8.621, 9.636, 18.684], [1.61, 3.985, 18.745], [4.861, 4.535, 20.809], [6.61, 2.132, 22.82], [6.61, 9.824, 22.766], [4.86, 8.53, 22.393], [3.17, 0.608, 19.23], [8.359, 1.813, 21.003], [3.109, 0.697, 21.295], [1.431, 7.1, 18.109], [1.359, 7.062, 21.002], [4.552, 9.684, 18.639], [10.109, 5.948, 21.295], [4.861, 3.282, 22.393], [1.954, 1.377, 14.893], [6.723, 1.685, 15.531], [1.629, 5.142, 10.385], [3.943, 3.238, 15.584], [9.754, 9.852, 12.831], [0.034, 7.066, 16.299], [1.045, 8.953, 14.533], [5.451, 0.64, 14.438], [10.34, 5.942, 19.154], [7.351, 2.064, 12.068], [2.561, 5.737, 12.984], [2.049, 4.137, 12.148], [7.082, 5.65, 13.593], [0.384, 8.402, 12.024], [2.382, 10.043, 15.074], [8.196, 0.431, 15.283], [2.493, 7.448, 16.126]]}, "structure_after_r2SCAN": {"cell_angstrom": [10.5, 10.5, 28.0], "elements": "O O Si O O O O O O Si Si Si Si O O Si O Si O O O Si Si O O Si O O Si O O O O Si O Si Si O O Si O O O O O O O O Si O O O Si O O O O Si Si Si Si O Si Si O O O O O Si O O Hf O O Hf O Hf Hf O O O Hf Hf O O Hf O Hf O Hf O O O Hf O Hf O O O O O Hf O O O O O O O O O O O O O O O O Hf O O Hf Hf O O O Hf O O Hf Hf O O O Hf O O Hf Hf O Hf Hf Hf O O Mg O Mg O O Mg O Mg Mg O Ga O Ga Mg O", "tags": "11001001010010001110111011101010100111100110100101100101011000010011101021212121212121112222221211111221222211121111211111121122221122221221212211111111111111111", "positions_angstrom": [[10.268, 5.713, 10.952], [4.481, 8.381, 9.822], [0.344, 5.976, 6.106], [9.718, 9.804, 5.294], [1.604, 8.966, 9.733], [4.152, 6.838, 7.793], [7.251, 0.693, 5.179], [7.93, 5.529, 9.083], [0.529, 8.757, 7.413], [4.458, 9.3, 11.134], [0.458, 9.596, 8.785], [3.5, 6.407, 6.366], [4.527, 4.876, 15.139], [6.832, 5.11, 6.656], [0.654, 3.058, 7.838], [5.507, 4.121, 6.524], [4.507, 0.309, 10.594], [6.792, 8.773, 13.304], [7.466, 6.226, 11.712], [6.113, 8.684, 7.798], [1.191, 2.564, 10.274], [4.521, 4.167, 9.424], [7.147, 5.104, 10.466], [4.323, 5.068, 5.909], [8.539, 0.562, 11.724], [1.774, 8.321, 11.219], [5.511, 1.634, 12.609], [5.189, 3.599, 8.032], [0.266, 2.068, 9.066], [5.562, 2.706, 5.652], [3.709, 6.07, 14.343], [8.28, 10.356, 7.382], [0.43, 2.139, 12.686], [6.818, 10.139, 8.065], [4.544, 0.043, 5.262], [1.678, 2.693, 11.816], [0.282, 2.041, 14.295], [5.72, 8.97, 12.098], [9.596, 9.584, 9.706], [5.759, 1.071, 5.816], [3.595, 9.379, 7.413], [0.754, 6.508, 13.98], [4.638, 2.883, 10.44], [9.48, 6.137, 7.036], [2.924, 1.71, 12.12], [8.721, 3.647, 7.386], [3.735, 7.748, 5.404], [2.255, 6.806, 11.294], [0.486, 8.895, 5.779], [9.233, 1.782, 9.558], [8.337, 8.474, 12.92], [1.92, 6.02, 6.584], [4.563, 8.34, 8.217], [5.564, 5.239, 10.121], [1.916, 9.595, 5.334], [3.045, 4.662, 9.277], [0.292, 7.362, 5.21], [0.955, 7.719, 15.074], [4.399, 1.683, 11.431], [8.717, 0.44, 5.911], [3.476, 9.358, 5.784], [0.119, 4.393, 5.627], [10.071, 3.192, 6.621], [8.653, 0.347, 10.126], [9.642, 1.796, 5.909], [0.574, 0.648, 8.409], [3.028, 9.129, 11.928], [8.727, 5.754, 13.969], [9.726, 0.828, 14.422], [8.234, 5.179, 7.523], [7.141, 10.503, 9.614], [5.866, 0.78, 7.412], [6.365, 6.245, 21.192], [8.093, 0.64, 17.114], [4.616, 7.359, 20.901], [4.733, 5.017, 18.455], [6.363, 4.872, 22.664], [2.804, 2.191, 16.801], [1.117, 3.582, 22.292], [7.887, 8.127, 17.918], [2.866, 4.872, 22.663], [6.316, 0.371, 18.967], [8.116, 8.832, 22.288], [4.391, 7.846, 15.492], [1.118, 10.087, 20.705], [8.46, 5.197, 16.832], [9.558, 6.77, 12.284], [6.006, 3.582, 18.126], [2.864, 6.245, 21.19], [2.865, 10.122, 22.664], [9.866, 0.999, 21.188], [9.866, 4.875, 22.665], [2.866, 2.432, 22.719], [6.366, 7.681, 22.717], [1.117, 10.573, 18.58], [1.117, 4.836, 20.708], [8.152, 6.3, 18.398], [6.278, 6.168, 19.107], [4.795, 5.796, 16.53], [1.057, 2.468, 17.809], [4.898, 8.616, 17.186], [8.114, 4.837, 20.709], [8.116, 3.581, 22.292], [-0.091, 8.968, 18.289], [9.866, 2.433, 22.716], [2.865, 7.681, 22.715], [4.616, 2.11, 20.902], [9.866, 7.684, 22.716], [7.551, 3.732, 11.144], [0.996, 5.279, 17.031], [-0.159, 3.418, 14.992], [8.114, 10.086, 20.704], [2.072, 10.654, 16.796], [9.823, 0.815, 19.154], [6.793, 10.033, 14.288], [2.518, 8.83, 18.662], [8.115, 7.361, 20.9], [2.676, 6.038, 18.991], [4.524, 1.044, 17.095], [6.379, 1.82, 17.355], [6.161, 7.489, 14.189], [5.873, 4.599, 14.281], [9.923, 5.272, 15.563], [6.365, 0.996, 21.192], [3.926, 9.709, 14.695], [3.232, 3.617, 18.26], [9.865, 10.125, 22.658], [1.117, 8.832, 22.288], [4.615, 10.083, 20.707], [1.117, 2.113, 20.901], [8.389, 9.908, 18.589], [1.372, 4.267, 18.649], [4.617, 4.834, 20.706], [6.366, 2.431, 22.718], [6.366, 10.122, 22.663], [4.616, 8.829, 22.29], [2.928, 0.908, 19.124], [8.115, 2.112, 20.9], [2.865, 0.996, 21.192], [1.208, 7.388, 18.006], [1.115, 7.361, 20.9], [4.311, 9.968, 18.524], [9.865, 6.247, 21.192], [4.617, 3.58, 22.29], [1.796, 1.633, 14.852], [6.521, 1.922, 15.434], [1.587, 5.21, 10.33], [3.733, 3.524, 15.539], [9.746, 9.943, 12.892], [-0.161, 7.35, 16.185], [0.885, 9.187, 14.408], [5.297, 0.799, 14.362], [10.1, 6.233, 19.056], [7.284, 2.094, 11.93], [2.395, 5.834, 12.957], [2.012, 4.208, 12.104], [6.925, 5.826, 13.507], [0.318, 8.475, 11.966], [2.213, 10.288, 15.004], [8.025, 0.685, 15.216], [2.313, 7.715, 16.031]]}, "run_times": ["melt and quench of 2 cells with the learned potential PET-MAD, 64 runs (161 atoms): 2,047 to 5,762 s each on 4 vCPUs (AMD EPYC, Intel Xeon).", "r²SCAN relaxation, 128 runs (161 atoms): 95 to 1,109 s each on 16 vCPUs (AMD EPYC, Intel Xeon).", "HSE06 single point, 4 runs (161 atoms): 437 to 727 s each on 16 vCPUs (AMD EPYC, Intel Xeon)."]}